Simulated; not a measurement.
{"formula": "YCu2AlSi", "space_group": "I4mm", "property": "electric field gradients and quadrupole couplings", "method": {"name": "r²SCAN", "program": "dft", "known_error": "In our tests on 74 crystals, 83 quadrupole couplings of various elements lay typically 10% from the measured ones, and within 25% four times in five, though small ones can be far off."}, "notes": ["The gradients are for atoms at rest. Vzz is the tensor's principal value of largest size. A coupling is the size of eQVzz/h, for the isotope's tabulated quadrupole moment Q (Stone, IAEA, INDC(NDS)-0833, 2021)."], "caution": "Some of these results are doubtful; see the notes after them.", "values": {"sites": {"Y": {"Vzz_1e21_V_per_m2": 1.89, "asymmetry": 0.0}, "Cu": {"Vzz_1e21_V_per_m2": 1.65, "asymmetry": 0.26, "Vzz_axis": "at right angles to c", "isotope": "63Cu", "quadrupole_coupling_size_MHz": 8.76, "highest_NQR_line_MHz": 4.43}, "Al": {"Vzz_1e21_V_per_m2": 0.05, "asymmetry": 0.0, "isotope": "27Al", "quadrupole_coupling_size_MHz": 0.178, "highest_NQR_line_MHz": 0.053}, "Si": {"Vzz_1e21_V_per_m2": 1.5, "asymmetry": 0.0}}}, "structure": {"cell": {"a": 4.043, "c": 10.025}, "sites": [["Y", "2a", 0, 0, 0], ["Cu", "4b", 0, 0.5, 0.2408], ["Al", "2a", 0, 0, 0.374], ["Si", "2a", 0, 0, 0.6196]], "relaxed_in": "r²SCAN", "starting_structure": "a calculated one from the Open Quantum Materials Database"}, "ground_state": {"method": "r²SCAN", "program": "dft", "energy_above_hull_meV_per_atom": 53, "magnetic_order": "none"}, "notes_on_the_results": {"notes": ["By Löwdin's projections, Cu's d orbitals hold 9.70 electrons, and dxy + dx²−y² − (dxz + dyz)/2 − dz² is −0.02, with z along the axis of Vzz. These counts move charge from anions to cations, so they compare only between sites with like neighbours, and to about 0.03 electron. A positive imbalance makes Vzz more positive, but uneven p orbitals, which aren't counted, often outweigh it.", "At Y, Al and Si, a coarser mesh of k-points may change the gradient by up to a quarter, or by 0.04 × 10²¹ V/m² where it is small."]}, "run_times": {"this_property": ["r²SCAN single point with electric field gradients, 2 runs (5 atoms): 21 s (2,304 k-points) and 37 s (4,800 k-points) on 4 vCPUs (AMD EPYC).", "r²SCAN single point (5 atoms, 1,125 k-points): 13 s on 4 vCPUs (AMD EPYC).", "Together these used 4.7 vCPU-minutes."]}}